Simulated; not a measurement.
{"formula": "KU(PO4)2", "space_group": "R-3", "property": "band gap", "method": {"name": "HSE06, without phonons or spin–orbit coupling", "program": "dft", "known_error": "We have no test on such magnets, and in our tests on four magnetic dioxides of actinides HSE06 missed the measured gap by 0.3 eV on average."}, "notes": ["Spin–orbit coupling, which is left out, splits a partly filled f shell, and may change this gap markedly.", "Coordinates of k are in the reciprocal axes of the conventional cell.", "The remaining notes are on the crystal's structure and ground state.", "The ground state's moments on uranium are the spins alone, without the orbital moments that spin–orbit coupling brings. The real moments on uranium, and their order, may be quite different, or they may vanish.", "r²SCAN+U can choose the wrong magnetic order, or give one to a crystal that really has none."], "caution": "The crystal's structure or ground state is in some doubt; see the notes after the results.", "values": {"band_gap_eV": 4.03, "gap_type": "direct", "valence_top_at": "Γ", "conduction_bottom_at": "Γ", "least_direct_gap_eV": 4.03, "band_gap_with_spin_orbit_eV": null, "sizes_of_the_largest_moments_within_atomic_spheres_μB": {"U": 0.9}}, "structure": {"cell": {"a": 5.09, "c": 24.52}, "sites": [["K", "3a", 0, 0, 0], ["U", "3b", 0, 0, 0.5], ["P", "6c", 0, 0, 0.2439], ["O", "6c", 0, 0, 0.304], ["O", "18f", 0.0363, 0.4002, 0.8853]], "relaxed_in": "r²SCAN+U (U = 1 eV on uranium)", "starting_structure": "a calculated one, made by putting other elements into a structure from the Materials Project or the Crystallography Open Database and relaxing it with the learned potential PET-OMat"}, "ground_state": {"method": "r²SCAN+U", "program": "dft", "energy_above_hull_meV_per_atom": 10, "band_gap_eV": 2.71, "band_gap_with_spin_orbit_eV": 2.38, "magnetic_order": "ferromagnetic", "kind_of_order_is_decided_in_this_method": false}, "notes_on_the_results": {"notes": ["Both edges belong to the majority spin.", "The conduction bands are as low at the zone-boundary point k = (0, 0, 1.5), to within 0.01 eV.", "HSE06 with spin–orbit coupling isn't set up here for magnets. The change that the coupling makes in r²SCAN+U would leave a gap of 3.70 eV, but what it does to this partly filled shell there needn't hold in HSE06.", "The remaining notes are on the crystal's structure and ground state.", "The magnetic order is undecided, since the lowest states are too close to rank with confidence."]}, "run_times": {"this_property": ["HSE06 single point, 2 runs (12 atoms, 32 k-points, spin-polarised): 27 to 34 s each on 16 vCPUs (AMD EPYC).", "PBEsol+U single point, 2 runs (12 atoms, 16 k-points, spin-polarised): 5 to 6 s each on 4 vCPUs (AMD EPYC).", "PBEsol+U search for the lowest filling of the orbitals (12 atoms, 16 k-points, spin-polarised, light settings): 35 s on 4 vCPUs (AMD EPYC).", "Together these used 19 vCPU-minutes."]}}